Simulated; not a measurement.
{"formula": "Cu2MgO3", "space_group": "Pmmn", "property": "surface energy and band edges", "of": {"face": "(1 0 0)", "termination": "Cu2MgO3, with Cu2MgO3 at 2.00 Å beneath it as cut"}, "method": {"name": "r²SCAN on a slab, with HSE06 for the band edges that are marked so", "program": "dft", "known_error": "Magnets with a gap are untested, and on ten faces of other crystals ionisation energies were on average 0.8 eV too low in r²SCAN and 0.4 eV off in HSE06, and up to 1.7 and 1.1 too low."}, "notes": ["The slab was started in the crystal's magnetic order, and no other was tried at the face.", "The band edges are the crystal's own, and leave out the face's states in the gap.", "The moments are sizes, for each element's outermost atoms, however deep those lie. Each is within a sphere whose radius is about 0.4 of its atom's shortest bond, so a change in that bond at the face changes the value by that alone.", "The cut breaks 13.4 Cu–O (2.01 Å) and 6.7 Mg–O (2.02 Å) bonds per nm², for the two new faces together.", "The slab's atoms weren't shaken in DFT, so any distortion that orders the orbitals at the face may have been missed. In our tests with a U on six faces whose ions have a choice of orbitals, shaking lowered two surface energies, by 12 and 23%.", "The slab is bare and stoichiometric. A learned potential (PET-OMat) chose its cut and starting positions, from which r²SCAN relaxed it, with its middle held. A reconstruction may have been missed.", "The remaining notes are on the crystal's structure and ground state.", "r²SCAN can choose the wrong magnetic order, or give one to a crystal that really has none."], "caution": "Some of these results are doubtful; see the notes after them.", "values": {"surface_energy_J_per_m2": 1.15, "ionisation_energy_eV": 5.08, "electron_affinity_eV": 3.75, "ionisation_energy_hse06_eV": 5.63, "electron_affinity_hse06_eV": 2.06, "gap_at_face_eV": 0.79, "empty_surface_states_below_conduction_bottom_eV": 0.54, "tensile_surface_stress_averaged_over_directions_N_per_m": 1.9, "outer_atoms_move_out_from_slab_middle_A": {"Cu": -0.02, "O": 0.01, "Mg": -0.03}, "moment_within_spheres_of_topmost_atoms_μB": {"Cu": 0.49}, "their_moment_within_spheres_in_the_crystal_μB": {"Cu": 0.56}}, "structure": {"origin_choice": 2, "cell": {"a": 4.001, "b": 9.381, "c": 3.184}, "sites": [["Cu", "4e", 0.25, 0.5867, 0.1652], ["Mg", "2a", 0.25, 0.25, 0.3809], ["O", "2b", 0.25, 0.75, 0.5238], ["O", "4e", 0.25, 0.0969, 0.8892]], "relaxed_in": "r²SCAN", "starting_structure": "a measured one from the Crystallography Open Database", "slab": {"atoms": 120, "thickness_A": 20.0, "surface_cell": {"a": 3.18, "b": 18.76, "gamma": 90.0}}}, "ground_state": {"method": "r²SCAN", "program": "dft", "energy_above_hull_meV_per_atom": 35, "magnetic_order": "antiferromagnetic"}, "notes_on_the_results": {"notes": ["HSE06 changes the step in potential across the face by 0.6 eV, far more than usual, so its band edges are less sure.", "The remaining notes are on the crystal's structure and ground state.", "Without a U, the gap in r²SCAN of a compound with moments on an open d shell can be several times too narrow."]}, "run_times": {"this_property": ["The learned potential PET-OMat, first guess at the structure, which DFT may not use (24 atoms): 12 s on 4 vCPUs (Intel Xeon).", "The learned potential PET-OMat, screening and relaxations of candidate slabs, 4 runs: from 43 s (at most 96 atoms, 1 face) to 3.1 min (at most 96 atoms, 8 faces) on 16 vCPUs (Intel Xeon), summing to 8.1 min.", "r²SCAN relaxation in a fixed cell, 6 runs (spin-polarised, cell with vacuum): from 7.0 min (72 atoms, 6 k-points, 7 steps) to 44 min (144 atoms, 6 k-points, 4 steps) on 16 vCPUs (AMD EPYC), summing to 2.2 h.", "r²SCAN single point, 11 runs (spin-polarised): from 17 s (24 atoms, 162 k-points) to 32 min (144 atoms, 12 k-points, cell with vacuum) on 16 vCPUs, summing to 91 min.", "r²SCAN single point (144 atoms, 12 k-points, spin-polarised, cell with vacuum): 6.6 min on 32 vCPUs (AMD EPYC).", "r²SCAN single point with band energies, 2 runs (bands at 17 k-points, spin-polarised, cell with vacuum): 45 min (120 atoms, 18 k-points) and 53 min (144 atoms, 12 k-points) on 16 vCPUs.", "r²SCAN single point with band energies (24 atoms, 36 k-points, bands at 1 k-point, spin-polarised): 26 s on 4 vCPUs (AMD EPYC).", "r²SCAN single point with band energies (144 atoms, 12 k-points, bands at 17 k-points, spin-polarised, cell with vacuum): 28 min on 32 vCPUs (AMD EPYC).", "HSE06 single point with band energies (24 atoms, 36 k-points, bands at 7 k-points, spin-polarised): 2.0 h on 16 vCPUs (Intel Xeon).", "HSE06 single point, 2 runs (spin-polarised, cell with vacuum): 80 min (72 atoms, 6 k-points) and 2.6 h (96 atoms, 4 k-points) on 32 vCPUs.", "HSE06 single point, with its SCF unconverged (96 atoms, 4 k-points, spin-polarised, cell with vacuum): 35 min on 32 vCPUs (Intel Xeon).", "HSE06 single point, unfinished (96 atoms, 4 k-points, spin-polarised, cell with vacuum): 13 h on 32 vCPUs (AMD EPYC).", "Together these used 684 vCPU-hours.", "These runs were for 3 cuts of its faces together."]}}